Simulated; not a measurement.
{"formula": "Rb2Yb2SbAs", "space_group": "P4mm", "property": "relaxed structure and formation energy", "method": {"name": "r²SCAN+rVV10", "program": "our DFT code", "known_error": "On compounds with a large volume per atom in our tests, it missed measured formation enthalpies by 0.06 eV per atom and volumes by 1.7% on average. Its competing phases and elements may have used any of our builds. Put on one zero, their energies agreed within 0.13 meV per atom in nine of ten, but about one magnetic run in fifty ended in another state."}, "notes": ["A learned potential took the relaxation's first steps, and DFT finished it. No distortion of lower symmetry was looked for, except any that an order of spins or orbitals brings, so the crystal may be unstable against one.", "The hull is built from a list of measured and predicted phases of these elements, in the same method. Most of those were relaxed by a learned potential and then loosely by DFT, which in a few left the potential's cell as it was.", "A label such as Rb1 counts that element's sites, in the structure's order.", "The formation energy is relative to bcc Rb, fcc Yb, rhombohedral Sb and grey As.", "Our list of phases has no other structure of this formula, so none was compared.", "r²SCAN binds trivalent Yb too weakly, by about 0.6 eV for each Yb atom beyond its usual error, and divalent YbCl₂ by 0.4, in our tests against measurement.", "With spin–orbit coupling a gap in r²SCAN+rVV10 is usually too narrow, so it needn't be nearer the real one than the gap without."], "caution": "Some of these results are doubtful; see the notes after them.", "values": {"formation_energy_eV_per_atom": -0.955, "energy_above_hull_meV_per_atom": 64, "cohesive_energy_eV_per_atom": 2.96, "band_gap_eV": 0.21, "gap_is_direct": true, "least_direct_gap_eV": 0.21, "density_g_per_cm3": 5.41, "volume_Å3_per_atom": 36.52, "magnetic_order": "none", "formation_energy_with_spin_orbit_eV_per_atom": -0.936, "band_gap_with_spin_orbit_eV": 0.0, "states_at_fermi_level_with_spin_orbit_per_eV_per_atom": null, "dimensions_of_bonding": 3, "is_polar": true, "nearest_neighbours_Å": {"Yb–As": 2.93, "Yb–Sb": 3.11, "Rb–Sb": 3.61, "Rb–As": 3.67}, "neighbours": {"Rb1": "1 Sb at 3.61 Å, 4 Yb at 3.90 Å, 4 As at 3.94 Å and 4 Rb at 4.23 Å", "Rb2": "1 As at 3.67 Å, 4 Sb at 3.91 Å, 4 Yb at 4.11 Å and 4 Rb at 4.23 Å", "Yb": "2 As at 2.93 Å, 2 Sb at 3.11 Å, 4 Yb at 3.64 Å and 2 Rb at 3.90 Å", "Sb": "4 Yb at 3.11 Å and 5 Rb (1 at 3.61 and 4 at 3.91 Å) [1 more Rb at 4.68 Å]", "As": "4 Yb at 2.93 Å and 5 Rb (1 at 3.67 and 4 at 3.94 Å)"}, "lowest_mixture_of_other_formulas": [{"formula": "Yb4As3", "space_group": "I-43d", "share_of_atoms": 0.389, "formation_energy_eV_per_atom": -1.538, "structure_is_from": "the Materials Project"}, {"formula": "RbYbSb", "space_group": "P4/nmm", "share_of_atoms": 0.333, "formation_energy_eV_per_atom": -0.921, "structure_is_by_analogy": true}, {"formula": "Rb3Sb", "space_group": "Fm-3m", "share_of_atoms": 0.222, "formation_energy_eV_per_atom": -0.517, "structure_is_from": "the Materials Project"}, {"formula": "Rb", "share_of_atoms": 0.056}], "energy_above_that_mixture_meV_per_atom": 64}, "structure": {"cell": {"a": 5.141, "c": 8.29}, "sites": [["Rb", "1a", 0, 0, 0], ["Rb", "1b", 0.5, 0.5, 0.2603], ["Yb", "2c", 0.5, 0, 0.6464], ["Sb", "1a", 0, 0, 0.4351], ["As", "1b", 0.5, 0.5, 0.817]], "relaxed_in": "r²SCAN+rVV10", "before_relaxation": {"source": "a calculated one from the Open Quantum Materials Database", "space_group": "P4mm", "cell": {"a": 5.231, "c": 8.36}, "sites": [["Rb", "1a", 0, 0, 0], ["Rb", "1b", 0.5, 0.5, 0.2693], ["Yb", "2c", 0.5, 0, 0.6489], ["Sb", "1a", 0, 0, 0.4358], ["As", "1b", 0.5, 0.5, 0.8223]]}}, "notes_on_the_results": {"notes": ["The values with spin–orbit coupling rest on a further run, with no atom moved. All the others leave it out. In our tests on six compounds, our DFT code and VASP differed by 0.01 eV per atom on average in the coupling's effect on the formation energy. The states vary steeply with energy near the Fermi level, so their average can be far from the density at that level itself.", "With a gap as narrow as this crystal's, r²SCAN+rVV10 can put the wrong valley lowest, as it does in Ge.", "No moments survive from a start with parallel spins.", "The band gap is direct, at M. The valence bands are as high at A, to within 0.01 eV. r²SCAN puts ytterbium's filled 4f states too high, so the real gap may be much wider than r²SCAN's.", "With spin–orbit coupling it has no gap, as the valence and conduction bands touch."]}, "run_times": {"relaxation_and_ground_state": ["The learned potential PET-MAD, first guess at the structure, which DFT may not use (6 atoms): 9 s on 4 vCPUs (AMD EPYC).", "Our DFT code, r²SCAN+rVV10 single point, 5 runs (6 atoms): from 13 s (75 k-points, light settings) to 33 s (36 k-points, spin-polarised) on 4 vCPUs (Intel Xeon), summing to 1.8 min.", "Our DFT code, r²SCAN+rVV10 relaxation, 2 runs (6 atoms): 32 s (72 k-points, 6 steps) and 48 s (192 k-points, 3 steps) on 4 vCPUs (Intel Xeon).", "Our DFT code, r²SCAN+rVV10 single point with band energies, 2 runs (6 atoms, 100 k-points): 22 s (bands at 28 k-points) and 36 s (bands at 66 k-points) on 4 vCPUs (Intel Xeon).", "Our DFT code, r²SCAN+rVV10+SOC single point with band energies (6 atoms, 75 k-points, bands at 11 k-points): 13 s on 16 vCPUs (Intel Xeon).", "Our DFT code, r²SCAN+rVV10+SOC single point with density of states (6 atoms, 108 k-points, 864-point k-mesh for the density of states): 41 s on 16 vCPUs (Intel Xeon).", "Together these used 31 vCPU-minutes."]}}